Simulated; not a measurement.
{"formula": "Cu12Sb4S13", "space_group": "I-43m", "property": "the elastic constants, and the bulk, shear and Young's moduli", "method": {"name": "small strains, starting from the crystal as relaxed in r²SCAN", "program": "VASP 6.6.1", "run_in": "r²SCAN", "as_run": ["VASP strained the relaxed crystal, in r²SCAN."], "in_general": "The cell is strained slightly along each independent direction, its atoms are relaxed, and the elastic constants are read from the stresses, in the ground state's own method and magnetic order. The moduli are Hill's means for a dense polycrystal at 0 K. They say how a perfect crystal gives at first, and nothing of when it yields or breaks. Our DFT code, VASP or ABINIT gives the forces and stresses, and our own scripts fit the constants to them. Outside our DFT code they also relax the atoms, and they correct VASP's stress for its cutoff.", "caveats": ["The ground state's runs didn't search the filling of the open d or f shell, so a state of lower energy, perhaps with a gap, may have been missed."]}, "notes": ["VASP strained the relaxed crystal, in r²SCAN."], "caution": "Some of these results are doubtful; see the notes after them.", "structure": {"cell": {"a": 10.301}, "sites": [["Cu", "12d", 0.25, 0.5, 0], ["Cu", "12e", 0.2222, 0, 0], ["Sb", "8c", 0.2283, 0.2283, 0.2283], ["S", "2a", 0, 0, 0], ["S", "24g", 0.1163, 0.1163, 0.635]], "relaxed_in": "r²SCAN", "starting_structure": "a measured one from the Crystallography Open Database"}, "values": {"bulk_modulus_in_GPa": null, "shear_modulus_in_GPa": null, "Young's_modulus_in_GPa": null}, "notes_on_the_results": {"notes": ["Stiffness: a strain of about 2% moves atoms by up to 0.44 Å, too far for the stresses to be taken as linear in it, so there are no reliable elastic constants. The crystal is very soft along that motion, or unstable. Atoms of the site Cu2 move furthest, one of them roughly along [10−1], under the strain ε₃ = −2%, ε₆ = +3%.", "A linear fit to the stresses all the same gives, in GPa, C₁₁ = 83.4, C₁₂ = 52.9, C₄₄ = 11.1 (atoms relaxed under strains of about 2%). Hill's mean of those gives a bulk modulus of 63.1 GPa and a shear modulus of 12.6 GPa. These numbers may be far off, and don't count as results."]}, "run_times": {"this_calculation": ["The learned potential PET-OMat, finite-difference Hessian to precondition DFT's relaxation, 3 runs (29 atoms): 12 to 15 s each on 4 vCPUs (Intel Xeon), summing to 41 s.", "VASP, r²SCAN relaxation in a fixed cell for the elastic constants, 3 runs (29 atoms, 7×7×7 k-mesh, spin-polarised): from 43 min (2 steps) to 7.9 h (8 steps) on 32 vCPUs (AMD EPYC), summing to 16 h.", "Together these used 509 vCPU-hours."]}}